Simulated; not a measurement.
{"material": "Hf₂Ga on AlN(000-1)", "family": "contacts to nitride semiconductors", "design": {"semiconductor": "AlN", "face": "(000-1)", "contact": "Hf2Ga"}, "name": "Hf₂Ga on AlN(000-1)", "semiconductor": "AlN", "semiconductor_face": "(000-1)", "contact": "Hf2Ga", "contact_structure": "relaxed from COD 1524524", "contact_space_group": "I4/mcm", "spin": "none, so any magnetic order is left out", "terminating_element": null, "segregated_element": null, "method": "Periodic cells of alternating semiconductor and contact, each with two interfaces and its own orientation of the contact, which takes the strain. The learned potential PET-MAD chose each cell's endings and arrangement. Our DFT code then relaxed all but the semiconductor's middle in r²SCAN (PAW, 480 eV). A barrier joins r²SCAN's Fermi level to the bulk's HSE06 band edges through the electrostatic potential in that middle, with spin–orbit coupling in the valence edge. It is the named face's, and the interface energy is the mean of that face's and the opposite one's. The interface energy is against the bulk semiconductor and the strained contact, whose strain energy is the learned potential's, at the chemical potentials given, which are in the middle of any range that is left free, and against the pure element for any added atoms. That with no reservoir has each cell at the potentials that favour it least, of those that the two crystals allow. A relaxation has settled once its forces are under 0.12 eV/Å and the next step promises under 0.03 eV, or once they are under 0.35 eV/Å and two steps have gained under 0.03 eV.", "check_against_measurements": {"summary": "This method failed its comparison with measurements on such contacts. Against published electron barriers of 13 contacts on GaN and AlN, it was 1.16 eV off (root mean square), though studies of n-type and p-type layers differ by more than that among themselves. Within one study, the difference between two contacts was 1.00 eV off, which is worse than the 0.42 eV of predicting none. AlGaN₂, BN, most compounds and interface energies are unchecked. That comparison came before the search was made to favour stoichiometric faces, and a rerun of most of its cases was still worse than predicting none. The calculated gaps of GaN and AlN are 3.15 and 5.61 eV, against a measured 3.43 (Liu et al., MRS Proceedings) and 6.02 (Physical Review B 82, 075208, 2010). So these values are this method's, and aren't known to be a real contact's.", "properties": {}}, "notes": ["on this polar face the barrier is rough, as the potential's slope in the semiconductor's middle is followed in a straight line to the face", "every interface is clean and at 0 K; the search lets the outer 3 to 4 Å of each crystal mix, which for a reactive metal can take up most or all of the contact, as that may be only 11 Å thick", "the search is short and can miss the lowest arrangement, and the barriers have no image lowering or band bending", "the k-mesh is shifted to leave out the zone's centre, so states at a band's very edge aren't sampled; a negative barrier means that the Fermi level lies in the band, and its size is rough", "VASP supplied the band edges' small steps from the k-mesh to the true extrema, and the spin–orbit shift", "in choosing the cells, any more or less N than a stoichiometric face has was priced at whichever end of the semiconductor's range of chemical potentials favours it least", "the search could add or remove outer atoms, so the element that meets the contact needn't be the one that usually ends this face"], "caution": "Some of these results are doubtful; see the notes after them.", "electron_barrier_eV": 1.68, "hole_barrier_eV": 3.92, "hse06_band_gap_eV": 5.61, "interface_energy_J_per_m2": 1.53, "interface_energy_with_no_reservoir_J_per_m2": 1.53, "values_are": "means over the cells", "cells_without_a_result": 0, "barrier_standard_error_eV": 0.27, "barrier_standard_error_is": "from the 0.27 eV by which such a contact's cells usually scatter", "chemical_potentials_against_the_elements_eV": {"Al": -1.63, "N": -1.63, "Hf": -0.35, "Ga": -0.7}, "cells": [{"contact_face": "(110)", "contact_strains_percent": [2.1, -1.4], "area_angstrom2": 25.1, "formula": "Al27Ga6Hf12N27", "electron_barrier_eV": 1.68, "hole_barrier_eV": 3.92, "interface_energy_J_per_m2": 1.53, "rough_electron_barrier_at_the_opposite_face_eV": 2.29, "k_mesh": [6, 6, 1], "largest_force_eV_per_angstrom": 0.092, "relaxation_settled": true, "thickest_mixed_layer_angstrom": 2.2, "contact_atoms": 18, "contact_atoms_over_3.6_angstrom_from_the_semiconductors": 9, "structure_from_the_learned_potential": {"lattice_angstrom": [[4.659, 2.69, 0.0], [-4.659, 2.69, 0.0], [1.164, -0.958, 36.63]], "species": ["Hf", "Hf", "Hf", "Ga", "Ga", "Al", "Hf", "Al", "Al", "N", "N", "N", "Al", "Al", "Al", "N", "N", "N", "Al", "Al", "Al", "N", "N", "N", "Al", "Al", "Al", "N", "N", "N", "Al", "Al", "Al", "N", "N", "N", "Al", "Al", "Al", "N", "N", "N", "Al", "Al", "Al", "N", "N", "N", "Al", "Al", "Al", "N", "N", "N", "Al", "Al", "Al", "N", "N", "N", "Hf", "Hf", "Hf", "Ga", "Ga", "Hf", "Hf", "Hf", "Hf", "Ga", "Ga", "Hf"], "cartesian_positions_angstrom": [[-4.206, 2.794, -15.325], [1.942, 2.696, -15.316], [-1.173, 2.749, -13.94], [3.533, 2.72, -12.846], [1.213, 4.096, -12.829], [1.158, 1.42, -12.775], [-1.544, 2.677, -10.673], [-4.653, 2.691, -10.291], [1.552, 2.697, -10.272], [0.011, 3.6, -9.666], [3.107, 3.565, -9.655], [1.542, 0.901, -9.658], [-0.01, 3.584, -7.739], [-1.553, 0.905, -7.731], [-3.098, 3.581, -7.728], [1.551, 2.69, -7.189], [0.0, 5.379, -7.185], [-1.552, 2.69, -7.166], [-1.552, 2.69, -5.254], [0.001, -0.001, -5.262], [1.553, 2.69, -5.263], [1.552, 0.897, -4.692], [-1.554, 0.894, -4.692], [0.001, 3.587, -4.691], [1.553, 0.897, -2.781], [-1.553, 0.897, -2.781], [0.0, 3.586, -2.781], [-1.553, 2.69, -2.193], [0.0, 0.0, -2.193], [1.553, 2.69, -2.193], [-1.553, 2.69, -0.294], [0.0, 0.0, -0.294], [1.553, 2.69, -0.294], [1.553, 0.897, 0.294], [-1.553, 0.897, 0.294], [0.0, 3.586, 0.294], [1.553, 0.897, 2.193], [-1.553, 0.897, 2.193], [0.0, 3.586, 2.193], [-1.553, 2.69, 2.781], [0.0, 0.0, 2.781], [1.553, 2.69, 2.781], [-1.551, 2.689, 4.664], [0.001, 0.002, 4.664], [1.553, 2.689, 4.664], [1.555, 0.895, 5.29], [-1.555, 0.894, 5.288], [0.0, 3.589, 5.288], [0.001, 3.593, 7.159], [3.1, 3.583, 7.159], [-3.102, 3.584, 7.162], [-1.539, 2.682, 7.792], [-0.002, 0.014, 7.798], [1.54, 2.684, 7.798], [-1.498, 2.66, 9.65], [-0.004, 0.059, 9.662], [1.501, 2.665, 9.661], [-3.043, 3.551, 10.333], [-0.001, 3.661, 10.352], [3.041, 3.551, 10.353], [-3.075, 1.824, 12.019], [-1.57, 4.435, 12.021], [0.028, 1.781, 13.29], [0.022, 4.464, 14.255], [2.359, 3.133, 14.256], [-2.307, 3.13, 15.066], [0.75, 3.036, 16.583], [-0.7, 0.531, 16.583], [-2.306, 3.128, 18.029], [0.025, 4.475, 18.937], [2.353, 3.126, 18.937], [0.02, 1.786, 19.831]]}, "structure_relaxed_in_r2scan": {"lattice_angstrom": [[4.659, 2.69, 0.0], [-4.659, 2.69, 0.0], [1.055, -1.018, 36.573]], "species": ["Hf", "Hf", "Hf", "Ga", "Ga", "Al", "Hf", "Al", "Al", "N", "N", "N", "Al", "Al", "Al", "N", "N", "N", "Al", "Al", "Al", "N", "N", "N", "Al", "Al", "Al", "N", "N", "N", "Al", "Al", "Al", "N", "N", "N", "Al", "Al", "Al", "N", "N", "N", "Al", "Al", "Al", "N", "N", "N", "Al", "Al", "Al", "N", "N", "N", "Al", "Al", "Al", "N", "N", "N", "Hf", "Hf", "Hf", "Ga", "Ga", "Hf", "Hf", "Hf", "Hf", "Ga", "Ga", "Hf"], "cartesian_positions_angstrom": [[-4.091, 2.852, -15.323], [2.051, 2.75, -15.319], [-1.046, 2.812, -13.912], [3.645, 2.772, -12.843], [1.342, 4.162, -12.766], [1.267, 1.48, -12.825], [-1.578, 2.658, -10.664], [-4.662, 2.659, -10.349], [1.539, 2.731, -10.335], [0.006, 3.593, -9.648], [3.11, 3.538, -9.644], [1.515, 0.919, -9.684], [-0.014, 3.58, -7.761], [-1.558, 0.894, -7.755], [-3.112, 3.583, -7.769], [1.544, 2.684, -7.174], [-0.003, 5.376, -7.172], [-1.565, 2.687, -7.168], [-1.56, 2.688, -5.27], [-0.003, -0.003, -5.272], [1.548, 2.686, -5.273], [1.548, 0.895, -4.678], [-1.557, 0.894, -4.681], [-0.004, 3.584, -4.68], [1.553, 0.897, -2.781], [-1.553, 0.897, -2.781], [0.0, 3.586, -2.781], [-1.553, 2.69, -2.193], [0.0, 0.0, -2.193], [1.553, 2.69, -2.193], [-1.553, 2.69, -0.294], [0.0, 0.0, -0.294], [1.553, 2.69, -0.294], [1.553, 0.897, 0.294], [-1.553, 0.897, 0.294], [0.0, 3.586, 0.294], [1.553, 0.897, 2.193], [-1.553, 0.897, 2.193], [0.0, 3.586, 2.193], [-1.553, 2.69, 2.781], [0.0, 0.0, 2.781], [1.553, 2.69, 2.781], [-1.552, 2.69, 4.68], [-0.001, 0.002, 4.679], [1.552, 2.691, 4.679], [1.555, 0.897, 5.27], [-1.555, 0.896, 5.275], [0.0, 3.59, 5.275], [0.001, 3.595, 7.174], [3.1, 3.584, 7.175], [-3.102, 3.586, 7.168], [-1.545, 2.688, 7.762], [0.003, 0.017, 7.762], [1.541, 2.682, 7.762], [-1.487, 2.654, 9.653], [0.002, 0.059, 9.66], [1.506, 2.664, 9.66], [-3.042, 3.554, 10.304], [0.008, 3.663, 10.267], [3.046, 3.546, 10.265], [-3.008, 1.831, 11.999], [-1.536, 4.385, 11.997], [0.022, 1.782, 13.269], [0.025, 4.458, 14.232], [2.363, 3.133, 14.239], [-2.339, 3.149, 15.029], [0.757, 3.026, 16.572], [-0.678, 0.507, 16.576], [-2.311, 3.129, 17.985], [0.03, 4.459, 18.902], [2.362, 3.127, 18.902], [0.033, 1.776, 19.807]]}}], "notes_on_the_results": {"notes": ["in its cell the two crystals have mixed, so the interface isn't abrupt: the barrier there is that of the mixed layer found, and not of the contact's own crystal and face, and the interface energy includes the heat of that reaction, as far as this thin cell and short search let it go"]}, "run_times": ["structure search with the learned potential PET-MAD, 4 runs (72 to 165 atoms): 404 to 715 s each on 16 vCPUs (AMD EPYC).", "r²SCAN relaxation in our DFT code (72 atoms): 927 s on 16 vCPUs (Intel Xeon).", "r²SCAN single point in our DFT code (72 atoms): 253 s on 16 vCPUs (Intel Xeon)."]}